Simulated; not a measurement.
{"formula": "Ca2ZrIr3", "space_group": "P6_3/mmc", "property": "electric field gradients and quadrupole couplings", "method": {"name": "r²SCAN", "program": "dft", "known_error": "These runs use's own PAW data, which differ from the ground state's."}, "notes": ["The gradients are for atoms at rest. Vzz is the tensor's principal value of largest size. A coupling is the size of eQVzz/h, for the isotope's tabulated quadrupole moment Q (Stone, IAEA, INDC(NDS)-0833, 2021).", "Spin–orbit coupling is left out, which can move the gradients at and beside Ir. In our tests it moved some heavy elements' by next to nothing, and Bi's in Bi₂Se₃ by over half."], "caution": "Some of these results are doubtful; see the notes after them.", "structure": {"cell": {"a": 5.716, "c": 8.215}, "sites": [["Ca", "4f", "1/3", "2/3", 0.0702], ["Zr", "2a", 0, 0, 0], ["Ir", "6h", 0.8232, 0.6464, 0.25]], "relaxed_in": "r²SCAN", "starting_structure": "a guess, made by putting other elements into another crystal's structure, and relaxing or resizing it with learned potentials"}, "values": {"sites": {"Ca": {"Vzz_1e21_V_per_m2": 1.72, "asymmetry": 0.0, "isotope": "43Ca", "quadrupole_coupling_size_MHz": 1.7, "highest_NQR_line_MHz": 0.364}, "Zr": {"Vzz_1e21_V_per_m2": -14.9, "asymmetry": 0.0, "isotope": "91Zr", "quadrupole_coupling_size_MHz": 63.6, "highest_NQR_line_MHz": 19.1}, "Ir": {"Vzz_1e21_V_per_m2": 31.6, "asymmetry": 0.24, "Vzz_axis": "along c", "isotope": "191Ir", "quadrupole_coupling_size_MHz": 623, "highest_NQR_line_MHz": 315}}}, "ground_state": {"method": "r²SCAN", "program": "dft", "energy_above_hull_meV_per_atom": 0, "magnetic_order": "none"}, "notes_on_the_results": {"notes": ["By Löwdin's projections in the DFT code, Ir's d orbitals hold 8.10 electrons, and dxy + dx²−y² − (dxz + dyz)/2 − dz² is −0.14, with z along the axis of Vzz. These counts move charge from anions to cations, so they compare only between sites with like neighbours, and to about 0.03 electron. A positive imbalance makes Vzz more positive, but uneven p orbitals, which aren't counted, often outweigh it.", "The gradient at Ir is less sure than the known error says.", "At Ca and Zr, a coarser mesh of k-points may change the gradient by up to a quarter, or by 0.04 × 10²¹ V/m² where it is small."]}, "run_times": {"this_property": ["r²SCAN single point with electric field gradients (12 atoms, 968 k-points): 63 s on 4 vCPUs (Intel Xeon).", "r²SCAN single point with electric field gradients on a coarser k-mesh as a check (12 atoms, 486 k-points): 37 s on 4 vCPUs (Intel Xeon).", "r²SCAN single point (12 atoms, 486 k-points): 27 s on 4 vCPUs (AMD EPYC).", "Together these used 8.5 vCPU-minutes."]}}